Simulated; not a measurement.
{"formula": "Hf2RhZn", "space_group": "P4/mmm", "property": "optical response and colour of a metal", "method": {"name": "r²SCAN", "program": "dft", "known_error": "In our tests on 21 metals, its reflectance near 633 nm missed the measured one by 4 percentage points in the median, but by 19 to 28 in copper, TiN and AuAl₂, and in an earlier test by 38 in VN."}, "notes": ["The spectrum is that of independent particles, without local fields or spin–orbit coupling. The free electrons' damping isn't calculated, but taken as 0.1 eV. The transitions between bands are smeared by 0.1 eV, and their lifetimes, which would smooth peaks and dips, are left out.", "A reflectance is a flat surface's at normal incidence, and the colour is that of its mirror reflection in daylight. They and ε are means over polarisations. The film is free-standing and has that mean ε, and the sunlight is AM1.5G. The sphere is far smaller than the wavelength, and a value for a range is a mean over photon energy.", "The lowest plasmon is taken as the first energy at which ε₁ rises through zero with an ε₂ under 2, or under 5 if that zero is sharp. The strongest peak of energy loss can lie far higher. Over 8 eV ε₁ often grazes zero, so the plasmon can be many eV wide, and another zero could have counted. Its energy hasn't been tested against measurement."], "structure": {"cell": {"a": 4.599, "c": 3.31}, "sites": [["Hf", "2e", 0, 0.5, 0.5], ["Rh", "1a", 0, 0, 0], ["Zn", "1c", 0.5, 0.5, 0]], "relaxed_in": "r²SCAN", "starting_structure": "a calculated one from the Alexandria database"}, "values": {"unscreened_plasma_energy_of_free_electrons_eV": 4.32, "least_unscreened_plasma_energy_over_polarisations_eV": 3.95, "polarisation_of_plasmon_and_onset": "along c", "lowest_plasmon_eV": 15.93, "interband_onset_eV": null, "reflectance_percent": {"450 nm": 44, "550 nm": 53, "633 nm": 53, "650 nm": 53}, "permittivity_at_633_nm": {"ε1": 0.27, "ε2": 20}, "interband_ε2": {"0.5 eV": 34, "0.75 eV": 29, "1 eV": 41, "1.25 eV": 34, "1.5 eV": 23, "2 eV": 20, "3 eV": 13, "5 eV": 10}, "colour_CIELAB": {"L*": 77, "a*": -1, "b*": 8, "C*": 8}, "sunlight_absorbed_by_an_opaque_piece_percent": 44, "daylight_through_a_10_nm_film_percent": 26, "width_of_hyperbolic_range_eV": 0.0, "absorption_of_a_small_sphere_in_water_um2_per_um3": {"400 to 700 nm": 16, "700 to 1350 nm": 5.2}, "mean_interband_ε2_from_800_to_2500_nm": 33}, "ground_state": {"method": "r²SCAN", "program": "dft", "energy_above_hull_meV_per_atom": 65, "magnetic_order": "none"}, "notes_on_the_results": {"notes": ["The free electrons' plasma energy is 4.32 eV (3.9 across c and 5.0 along c). The plasmon is given for light polarised along c, where the crystal conducts best. That polarisation's ε₁ first rises through zero at 1.91 eV, but with an ε₂ of 13 that is too damped to count as a plasmon. The lowest zero that is sharp, or has little loss, is the plasmon at 15.93 eV.", "Up to 8 eV, the mean ε₂ of the transitions between bands has a local peak of 42 at 1.1 eV. For light polarised along c, the ε₂ of the transitions between bands is already over 1 at 0.3 eV, the lowest energy that is looked at, so no onset is given. A clear window, in which it stays under 1 just above the plasmon, is looked for only where the plasmon lies under 5 eV.", "At 633 nm, depending on the polarisation, it reflects 56% across c and 46% along c, a contrast of 9 points by the unrounded values.", "The absorption of a small sphere of it in water has no strong, clear peak between 0.5 and 5 eV, but rises to 50 μm² per μm³ by 5 eV. The sphere's plasmon needs ε₁ near −3.5 and a small ε₂.", "From 1.98 eV to 2.73 eV, ε₁ is negative for one polarisation and positive for another, and that is the widest of several such stretches. But to count as hyperbolic it has to be larger in size than ε₂ in both, and no such range is 0.05 eV wide. Within that stretch it comes nearest at 2.37 eV, where ε is −3.7 + 16i across c and 2.6 + 11i along c."]}, "run_times": {"this_property": ["r²SCAN single point with independent-particle optics (4 atoms, 882 k-points, 441-point k-mesh for the optics, 79 bands, k·p interpolation between the k-points): 23 s on 4 vCPUs (AMD EPYC)."]}}